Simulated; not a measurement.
{"property": "capture of carriers at a defect's level", "host": "monoclinic ZrO₂", "formula": "ZrO2", "space_group": "P2_1/c", "defect": "N on a site of O", "symbol": "N_O", "level": "(+2/+1)", "lies_on": "site 2 of O's 2 kinds (3 Zr at a mean 2.09 Å in the crystal)", "method": "Every value is calculated by DFT, and not measured, in our plane-wave PAW DFT code. Each is under its method's name: the screened hybrid HSE06; DD-r²SCAN, which is r²SCAN with a share of 1/ε∞ = 0.206 of unscreened exact exchange; the middle-range hybrid HISS; or plain r²SCAN, whose gap is too narrow. The cell has 144 sites, on r²SCAN's lattice, with one mean-value k-point and smooth cutoffs centred on 510 eV (HSE06 and HISS) and 540 eV (DD-r²SCAN and r²SCAN). Each charge's start came from a search of many sites, shapes and spins in r²SCAN and HSE06, on an earlier build. HSE06 relaxed those starts. To find two states that a downhill path joins, one charge's structure is then given the other charge and relaxed. Each method relaxed both states at those spins, and followed each along the line through the minima, with closed shells kept unpolarised. Lower electronic states were searched for at both minima's structures, and not at the other points. The points take a looser SCF tolerance than the default, which moved a test's energy by under 0.2 meV. Where the carrier leaves its orbital on the defect, the difference of the two curves is extended as a straight line. Levels have Kumagai and Oba's correction (Phys. Rev. B 89, 195205), and count from that method's own band edges. The ions beyond the cell are added, as a second vibration that a point charge displaces, to the relaxation energies, Huang–Rhys factors, light, barriers and cross-sections. Cross-sections follow Alkauskas, Yan and Van de Walle (Phys. Rev. B 90, 075202), on each method's anharmonic curves. All take HSE06's electron–phonon coupling with the bands within 26 meV of the edge, uncorrected for the cell's charge, and a point charge's Sommerfeld factor at HSE06's harmonic mean mass. That analysis is by our own code. There is no spin–orbit coupling, dispersion term, vibrational entropy or narrowing of the gap by vibrations.", "lab_check": {"result": "This kind missed most of the marks that were set before it was compared with measurements. Only its levels passed. The figures are HSE06's, mostly for Si, Ge and GaN, and no gate oxide or silicon nitride was checked.", "levels": "Passed in HSE06 and DD-r²SCAN, and missed in the other two. 55 of 57 were found, and missed by 0.13 eV on average (10% of the gap), and by up to 0.67. DD-r²SCAN's missed by 0.13, HISS's by 0.18 and r²SCAN's by 0.28. Differences within a host missed by 0.14 eV, which is 90% of their mean size, though those over 0.2 eV had the right sign in 93% of pairs. The only three in oxides (Ga₂O₃ and ZnO) were all about 0.4 eV too shallow (34 to 71% of their depth). HSE06's gaps of GaN and AlN are 8% too narrow, and the other hybrids' 5 to 16% too wide. Oxides' gaps may be further off.", "relaxation_energies": "Missed. 20 were too large by 0.17 eV on average (53% of the measured mean), as an offset and not a factor, and the other hybrids' were larger still. In GaN about 0.07 eV of that comes from how the measured ones are defined. Changes within a host were good to 28%, and those over 0.1 eV had the right sign in 96% of pairs. Ten phonon energies were 37% too low, largely as they leave out the ions beyond the cell.", "light": "Missed. All 16 energies were too low, by 0.45 eV on average (17%; DD-r²SCAN's missed by 12% and HISS's by 11%) and by up to 1.3 in ZnO, though changes over 0.2 eV within a host all had the right sign. Ten widths in GaN were within 11% on average, but their order was unreliable.", "cross_sections": "Missed badly. 30 of 44 got a value. The 16 that release under three times their relaxation energy were off by a median factor of 10, and by up to 10⁵. The other 14 were off by a median factor of about 6,000, and by up to 10¹⁰ or more, nearly all too low, as were all 7 at attractive centres.", "barriers": "Missed. The cross-sections' own had a value for only 11, which missed by 0.02 eV on average, or as much as their size. Of the 16 classical barriers on the curves, 8 were under 0.1 eV, and the rest were 0.12 to 2.3 eV. So a high barrier or a small cross-section here doesn't show that the real capture is slow."}, "known_error": "A random sample, of 69 levels of 25 defects, was repeated in HSE06 in a cell about twice as large, at one k-point. In gaps over 2 eV the levels moved by 0.3% of the gap on average, the relaxation energies by 1.5% of their mean and the barriers by 5% of theirs. In narrower gaps those were 1.3%, 7% and 27%, the last mostly in a few cases. Cross-sections typically moved under twofold, but at worst by over 10⁵ (in Ge). By the later, fuller set of those repeats, about one in nine distances between the minima, and one in seven Huang–Rhys factors, moved by 10% or more. Searching 26 crossings in all coordinates changed their barriers by about 20% of their mean, and lowered 5 by over 0.1 eV. In a small cell, VASP's HSE06 repeated 172 sums of the two relaxation energies to 0.3% of their mean in the wider gaps, and to 0.5% in the narrower. In one more it ended in another electronic state, and was 55% higher. A barrier that rests on an extended curve is rough. Searching 61 defects again, with three times the random moves, found a lower state at 7 of their 183 stable charges (4%).", "definitions": "Q is the mass-weighted distance along the straight line from the higher charge's minimum (x = 0) to the lower's (x = 1). A charge's relaxation energy is its energy at the other's structure above its own minimum. Its phonon energy is from the cell's curvature along Q about that minimum, and its Huang–Rhys factor counts the phonons in its relaxation. A barrier on the curves is the least classical energy at which the two states meet, with the carrier at its band's edge. Tunnelling or a crossing off the line can make a real activation energy far lower, and a repulsive centre's field adds to it. Marcus's is (released − λ)²/4λ, for the mean relaxation energy λ, where the two are within twofold. A capture is inverted if it releases more than the final charge's relaxation energy. Light's energies are vertical ones, between the level and that band's edge. They're given where they lie in the gap and both charges keep the carrier on the defect, and don't show that it glows. A width is at half height, for a Gaussian. It takes one vibration along the line for all those in the cell, and so is narrower than they would give wherever soft and stiff ones both take part. A cross-section is for direct capture by many phonons alone, into one final structure, and is the coefficient over √(3kT/m), with the density-of-states mass. It leaves out capture through excited or hydrogen-like states, other vibrations, Auger capture and light, so a real one can be far larger. The carrier is taken to be in its band, though many oxides trap holes by themselves. A host's atom between the sites, with an empty site beside it, has sometimes just swung aside by about 1 Å, with its bonds whole. A small v is a vacancy.", "notes_with_values_in_HSE06_unless_they_name_another_method": ["In this host HSE06 traps a hole with no defect, about 0.18 eV from its band's edge. So a defect binds one only by as much as its level is deeper than that."], "band_gap_eV": {"HSE06": 5.29, "DD-r²SCAN": 6.01, "HISS": 6.14, "r²SCAN": 4.15}, "level_above_valence_band_eV": {"HSE06": 2.19, "DD-r²SCAN": 2.59, "HISS": 2.84, "r²SCAN": 1.36}, "distance_between_the_minima_u½Å": {"HSE06": 4.18, "DD-r²SCAN": 4.09, "HISS": 4.05, "r²SCAN": 4.12}, "longest_move_of_an_atom_Å": {"HSE06": 0.5, "DD-r²SCAN": 0.49, "HISS": 0.47, "r²SCAN": 0.49}, "part_of_each_relaxation_energy_from_ions_beyond_the_cell_eV": 0.27, "states": [{"charge": 2, "net_spin_μB": 1, "structure_in_HSE06": "One N lies 0.90 Å from a 3-fold site of O, with 1 O at 1.37 Å and 2 Zr at 2.15 to 2.26 Å.", "relaxation_energy_eV": {"HSE06": 1.74, "DD-r²SCAN": 1.76, "HISS": 1.85, "r²SCAN": 1.53}, "phonon_energy_meV": {"HSE06": 26, "DD-r²SCAN": 27, "HISS": 28, "r²SCAN": 25}, "Huang_Rhys_factor": {"HSE06": 59.0, "DD-r²SCAN": 59.0, "HISS": 60.0, "r²SCAN": 53.0}}, {"charge": 1, "net_spin_μB": 0, "structure_in_HSE06": "One N lies between the sites, with 1 O at 1.48 Å and 3 Zr at 2.14 to 2.43 Å. A 3-fold site of O is empty, 1.30 Å from the N.", "relaxation_energy_eV": {"HSE06": 1.28, "DD-r²SCAN": 1.32, "HISS": 1.34, "r²SCAN": 1.24}, "phonon_energy_meV": {"HSE06": 30, "DD-r²SCAN": 30, "HISS": 30, "r²SCAN": 30}, "Huang_Rhys_factor": {"HSE06": 37.0, "DD-r²SCAN": 38.0, "HISS": 38.0, "r²SCAN": 36.0}}], "electron_capture": {"reaction": "N_O(+2) + e⁻ → N_O(+1)", "centre": "attractive", "energy_released_eV": {"HSE06": 3.1, "DD-r²SCAN": 3.42, "HISS": 3.29, "r²SCAN": 2.79}, "Marcus's_barrier_eV": {"HSE06": 0.42, "DD-r²SCAN": 0.57, "HISS": 0.45, "r²SCAN": 0.36}, "emitted_light_eV": {"HSE06": 1.82, "DD-r²SCAN": 2.09, "HISS": 1.96, "r²SCAN": 1.55}, "its_width_at_0_K_eV": {"HSE06": 0.44, "DD-r²SCAN": 0.45, "HISS": 0.46, "r²SCAN": 0.43}, "absorbed_light_that_frees_the_carrier_eV": {"HSE06": 4.84, "DD-r²SCAN": 5.18, "HISS": 5.14}, "doubts_on_the_cross_section": "With the coupling at N_O(+2) instead, HSE06 gives 3.8e-24 cm². An attractive centre often captures much faster through its hydrogen-like states.", "direct_multiphonon_cross_section_at_300_K_cm²": {"HSE06": 6.7e-22, "DD-r²SCAN": 3.2e-24, "HISS": 9.7e-23, "r²SCAN": 1.4e-19}, "its_range_among_the_hybrids_in_decades": 2.3, "in_HSE06": {"coupling_eV_per_u½Å": 0.079, "coupling_taken_at": "N_O(+1)", "Sommerfeld_factor_at_300_K": 19.0, "coefficient_at_300_K_cm³_per_s": 4.5e-15, "cross_section_cm²": {"150 K": 2.2e-22, "450 K": 3.8e-21}, "its_activation_energy_near_300_K_eV": 0.08}}, "hole_capture": {"reaction": "N_O(+1) + h⁺ → N_O(+2)", "centre": "repulsive", "energy_released_eV": {"HSE06": 2.19, "DD-r²SCAN": 2.59, "HISS": 2.84, "r²SCAN": 1.36}, "barrier_rests_on_an_extended_curve_in": "HSE06, DD-r²SCAN and HISS", "barrier_on_the_curves_eV": {"HSE06": 0.03, "r²SCAN": 0.01}, "Marcus's_barrier_eV": {"HSE06": 0.08, "DD-r²SCAN": 0.18, "HISS": 0.25, "r²SCAN": 0.0}, "emitted_light_eV": {"HSE06": 0.45, "DD-r²SCAN": 0.84, "HISS": 0.99}, "its_width_at_0_K_eV": {"DD-r²SCAN": 0.59, "HISS": 0.62}, "absorbed_light_that_frees_the_carrier_eV": {"HSE06": 3.47, "DD-r²SCAN": 3.92, "HISS": 4.18, "r²SCAN": 2.6}, "direct_multiphonon_cross_section_at_300_K_cm²": {"HSE06": 4.3e-20, "DD-r²SCAN": 4.2e-21, "HISS": 1.7e-21, "r²SCAN": 9.8e-20}, "its_range_among_the_hybrids_in_decades": 1.4, "in_HSE06": {"coupling_eV_per_u½Å": 0.0008, "coupling_taken_at": "N_O(+2)", "Sommerfeld_factor_at_300_K": 0.0033, "coefficient_at_300_K_cm³_per_s": 2.8e-13, "cross_section_cm²": {"150 K": 6.2e-21, "450 K": 1e-19}, "its_activation_energy_near_300_K_eV": 0.06}}, "agreement_between_methods": {"the_level_lies": {"in the gap's lower half": "HSE06, DD-r²SCAN, HISS and r²SCAN"}, "the_lower_barrier_on_the_curves_is": {"the hole's": "HSE06, DD-r²SCAN, HISS and r²SCAN"}, "the_electron's_capture_is": {"inverted": "HSE06, DD-r²SCAN, HISS and r²SCAN"}, "the_hole's_capture_is": {"inverted": "HSE06, DD-r²SCAN and HISS", "not inverted": "r²SCAN"}, "range_of_λ_among_the_hybrids_as_percent_of_its_mean": 5}, "atoms_in_HSE06": {"orbital_that_takes_the_carrier": "By Löwdin's projections at x = 0.4 and one k-point, which can make like atoms differ, it has 63% on N1 (mostly p) and 10% on O1 (mostly p), and 1% on the half of the atoms that is furthest from the defect.", "bonds_and_near_distances_that_change_most_Å_from_+2_to_+1": ["Zr4–N1 3.127 → 2.427", "Zr4–O1 2.303 → 2.127", "Zr4–O6 2.125 → 2.290", "Zr3–O1 2.291 → 2.152", "O1–N1 1.367 → 1.481", "Zr4–O5 2.144 → 2.253"], "columns": "atom | place at x = 0, in Å from the defect's middle | move to x = 1, in Å | moments at x = 0 and 1, in μB | Bader charges likewise", "nearest_atoms": ["N1 | 0.00 0.00 0.00 | 0.26 0.22 -0.37 | 0.67 0.00 | -0.50 -0.93", "O1 | 0.16 -0.41 -1.29 | 0.10 -0.28 -0.25 | 0.14 0.00 | -0.89 -0.97", "Zr1 | 1.35 -1.66 0.21 | -0.06 0.08 -0.05 | 0.02 0.00 | 2.65 2.64", "Zr2 | -1.84 1.21 0.53 | 0.14 -0.06 -0.07 | 0.02 0.00 | 2.70 2.70", "O2 | -2.47 -0.34 -0.80 | 0.04 -0.03 -0.02 | 0.01 0.00 | -1.37 -1.37", "O3 | -0.47 -2.58 -0.13 | -0.06 0.02 0.05 | 0.03 0.00 | -1.34 -1.35", "O4 | -0.54 2.67 -0.13 | -0.04 0.12 0.05 | 0.02 0.00 | -1.32 -1.32", "Zr3 | -1.38 -1.95 -2.01 | -0.02 -0.03 -0.01 | 0.02 0.00 | 2.72 2.72", "Zr4 | 1.72 0.80 -2.48 | -0.12 -0.03 0.17 | 0.02 0.00 | 2.74 2.71", "O5 | 3.22 -0.40 -3.44 | -0.03 0.00 0.04 | 0.00 0.00 | -1.39 -1.39", "O6 | 2.74 2.24 -3.67 | -0.01 0.02 0.03 | 0.00 0.00 | -1.38 -1.39"]}, "curves_in_HSE06": {"columns": "x | Q in u½Å | the cell's energy in eV above its own minimum, of N_O(+2) | of N_O(+1). Brackets mark a point that the curve leaves out, as one charge's electrons are changing their state there or before it, and a dash one that wasn't obtained.", "points": ["-0.95 | -3.96 | 1.417 | 3.311", "-0.63 | -2.65 | 0.614 | 2.318", "-0.31 | -1.31 | 0.145 | 1.564", "0.00 | 0.00 | 0.000 | 1.012", "0.20 | 0.84 | 0.057 | 0.717", "0.40 | 1.67 | 0.228 | 0.453", "0.60 | 2.51 | 0.516 | 0.228", "0.80 | 3.35 | 0.927 | 0.065", "1.00 | 4.18 | 1.473 | 0.000", "1.30 | 5.46 | (2.288) | 0.214", "1.49 | 6.24 | – | 0.650", "1.68 | 7.03 | – | 1.461", "1.85 | 7.74 | – | 2.671"]}, "host_crystal": {"primitive_cell_Å": ["5.1534 0.0000 -0.0098", "0.0000 5.2249 0.0000", "-0.8617 0.0000 5.2606"], "supercell_matrix": [[-1, -2, -1], [1, -2, 1], [-2, 1, 1]], "nearest_image_Å": 12.5, "means_over_directions_in_r²SCAN": {"optical_permittivity": 4.86, "static_permittivity": 20.1, "mean_longitudinal_optical_phonon_meV": 87}, "masses_of_one_band_and_valley_in_HSE06": {"electron": {"density_of_states": 3.1, "harmonic_mean": 1.4}, "hole": {"density_of_states": 3.3, "harmonic_mean": 2.6}}}, "notes_on_the_results": {"notes_with_values_in_HSE06_unless_they_name_another_method": ["This N_O(+1) lies 0.22 eV above the lowest that was found at that charge, and so is metastable. The level between the two charges' lowest states is at 1.97 eV from the valence band's edge.", "In N_O(+1), N has left its site."]}, "run_times": ["HSE06 relaxation and search for lower electronic states in our DFT code, 4 runs (144 atoms): 23 to 38 s each on one H100.", "HSE06 in our DFT code: both charges' relaxations, the points of both curves, and the searches for lower electronic states (144 atoms): 222 s on one H100.", "HSE06 relaxation of the perfect supercell, and band edges in the primitive cell, in our DFT code (144 atoms): 16 s on one H200.", "HSE06 electron–phonon couplings with the band edges in our DFT code (144 atoms): 119 s on one H100.", "DD-r²SCAN in our DFT code: both charges' relaxations, the points of both curves, and the searches for lower electronic states (144 atoms): 226 s on one H100.", "DD-r²SCAN relaxation of the perfect supercell, and band edges in the primitive cell, in our DFT code (144 atoms): 24 s on one H200.", "HISS in our DFT code: both charges' relaxations, the points of both curves, and the searches for lower electronic states (144 atoms): 237 s on one H100.", "HISS relaxation of the perfect supercell, and band edges in the primitive cell, in our DFT code (144 atoms): 33 s on one H200.", "r²SCAN in our DFT code: both charges' relaxations, the points of both curves, and the searches for lower electronic states (144 atoms): 822 s on 32 vCPUs (AMD EPYC 9755).", "r²SCAN relaxation of the perfect supercell, and band edges in the primitive cell, in our DFT code (144 atoms): 12 s on 32 vCPUs (AMD EPYC)."]}